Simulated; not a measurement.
{"formula": "TlPO3", "space_group": "P2_1/c", "property": "band gap under pressure", "method": {"name": "r²SCAN, from cells of slightly less and more volume with the shape and atoms relaxed, at 0 K", "program": "dft", "known_error": "In our tests of r²SCAN on nine mostly stiff crystals without moments, the gap's dE/d ln V was on average 1.0 eV from the measured one and its dE/dP 7 meV per GPa, though a soft crystal's error per GPa can be many times that."}, "notes": ["The slopes leave out spin–orbit coupling, which can change them.", "The remaining notes are on the crystal's structure and ground state.", "The gap in r²SCAN is typically 20 to 30% too narrow, by our tests.", "With spin–orbit coupling a gap in r²SCAN is usually too narrow, so it needn't be nearer the real one than the gap without."], "caution": "Some of these results are doubtful; see the notes after them.", "values": {"gap_slope_with_pressure_meV_per_GPa": 19.7, "gap_slope_with_log_volume_eV": -0.56, "least_direct_gap_slope_with_log_volume_eV": -0.27, "hydrostatic_bulk_modulus_GPa": 28.3}, "structure": {"cell": {"a": 6.299, "b": 4.273, "c": 13.092, "beta": 111.49}, "sites": [["Tl", "4e", 0.1861, 0.1615, 0.4103], ["P", "4e", 0.3585, 0.5068, 0.6819], ["O", "4e", 0.1457, 0.139, 0.1852], ["O", "4e", 0.3612, 0.6555, 0.5796], ["O", "4e", 0.4362, 0.7446, 0.282]], "relaxed_in": "r²SCAN", "starting_structure": "a calculated one from the Open Quantum Materials Database"}, "ground_state": {"method": "r²SCAN", "program": "dft", "energy_above_hull_meV_per_atom": 0, "band_gap_eV": 4.29, "band_gap_with_spin_orbit_eV": 4.09, "magnetic_order": "none"}, "notes_on_the_results": {"notes": ["With 2% less and more volume (steps of 0.02 in ln V), and the shape and atoms relaxed, the pressure changes by +0.60 and −0.53 GPa, which is a bulk modulus of 28.3 GPa. Each 1% of volume changes a by 0.51%, b by 0.25% and c by 0.41%, and the angles too.", "The r²SCAN gap changes by +10 meV when squeezed and by −12 meV when stretched, so dE/d ln V is −0.56 eV and dE/dP is 19.7 meV per GPa.", "The least direct gap changes by +4 meV when squeezed and by −7 meV when stretched, so its dE/d ln V is −0.27 eV and its dE/dP is 9.5 meV per GPa.", "A slope of under 1 eV in the volume is within the method's error, so even its sign is unsure."]}, "run_times": {"this_property": ["r²SCAN relaxation in a fixed cell, 9 runs (20 atoms, 120 k-points): from 13 s (1 step) to 43 s (4 steps) on 16 vCPUs (AMD EPYC), summing to 3.6 min.", "r²SCAN single point with band energies, 3 runs (20 atoms, 36 k-points, bands at 48 k-points): 9 to 13 s each on 16 vCPUs (AMD EPYC), summing to 32 s.", "Together these used 67 vCPU-minutes."]}}